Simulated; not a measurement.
{"formula": "Pd3AuSb", "space_group": "C2/c", "property": "optical response and colour of a metal", "method": {"name": "r²SCAN", "program": "dft", "known_error": "In our tests on 21 metals, its reflectance near 633 nm missed the measured one by 4 percentage points in the median, but by 19 to 28 in copper, TiN and AuAl₂, and in an earlier test by 38 in VN."}, "notes": ["The spectrum is that of independent particles, without local fields or spin–orbit coupling. The free electrons' damping isn't calculated, but taken as 0.1 eV. The transitions between bands are smeared by 0.1 eV, and their lifetimes, which would smooth peaks and dips, are left out.", "A reflectance is a flat surface's at normal incidence, and the colour is that of its mirror reflection in daylight. They and ε are means over polarisations. The film is free-standing and has that mean ε, and the sunlight is AM1.5G. The sphere is far smaller than the wavelength, and a value for a range is a mean over photon energy.", "r²SCAN puts the filled d bands of Au too high, so any transitions from them begin too low, in a true metal by some tenths of an eV.", "The lowest plasmon is taken as the first energy at which ε₁ rises through zero with an ε₂ under 2, or under 5 if that zero is sharp."], "structure": {"cell": {"a": 4.758, "b": 14.869, "c": 4.762, "beta": 96.9}, "sites": [["Pd", "4e", 0, 0.0523, 0.25], ["Pd", "4e", 0, 0.2493, 0.25], ["Pd", "4e", 0, 0.4463, 0.25], ["Au", "4e", 0, 0.8531, 0.25], ["Sb", "4e", 0, 0.6399, 0.25]], "relaxed_in": "r²SCAN", "starting_structure": "a calculated one from the Alexandria database"}, "values": {"unscreened_plasma_energy_of_free_electrons_eV": 5.3, "least_unscreened_plasma_energy_over_polarisations_eV": 3.88, "polarisation_of_plasmon_and_onset": "in the direction in which the crystal conducts best", "lowest_plasmon_eV": null, "interband_onset_eV": null, "reflectance_percent": {"450 nm": 48, "550 nm": 55, "633 nm": 59, "650 nm": 60}, "permittivity_at_633_nm": {"ε1": -6.2, "ε2": 17}, "interband_ε2": {"0.5 eV": 67, "0.75 eV": 46, "1 eV": 32, "1.25 eV": 23, "1.5 eV": 19, "2 eV": 16, "3 eV": 10, "5 eV": 7.1}, "plasmonic_quality_−ε1/ε2_at_633_nm": 0.37, "colour_CIELAB": {"L*": 79, "a*": 2, "b*": 7, "C*": 7}, "sunlight_absorbed_by_an_opaque_piece_percent": 37, "daylight_through_a_10_nm_film_percent": 31, "width_of_hyperbolic_range_eV": 0.0, "absorption_of_a_small_sphere_in_water_um2_per_um3": {"400 to 700 nm": 21, "700 to 1350 nm": 5.5}, "mean_interband_ε2_from_800_to_2500_nm": 35}, "ground_state": {"method": "r²SCAN", "program": "dft", "energy_above_hull_meV_per_atom": 76, "magnetic_order": "none"}, "notes_on_the_results": {"notes": ["The free electrons' plasma energy is 5.30 eV (6.3 at 4° from c, 5.5 nearly perpendicular to the bc plane and 3.9 along b). The plasmon is given for light polarised in the direction in which the crystal conducts best. That polarisation's ε₁ first rises through zero at 4.14 eV, but with an ε₂ of 7.1 that is too damped to count as a plasmon. That polarisation has no plasmon up to 24 eV.", "For light polarised in the direction in which the crystal conducts best, the ε₂ of the transitions between bands is already over 1 at 0.3 eV, the lowest energy that is looked at, so no onset is given.", "At 633 nm, depending on the polarisation, the reflectance runs from 55 to 62%, a contrast of 7 points.", "The absorption of a small sphere of it in water has no strong, clear peak between 0.5 and 5 eV, but rises to 56 μm² per μm³ by 5 eV. The sphere's plasmon needs ε₁ near −3.5 and a small ε₂.", "From 5.28 eV to 6.10 eV, ε₁ is negative for one polarisation and positive for another, and that is the widest of several such stretches. But to count as hyperbolic it has to be larger in size than ε₂ in both, and no such range is 0.05 eV wide. Within that stretch it comes nearest at 5.68 eV, where ε is −0.76 + 6.7i at 3° from c and 0.98 + 7.2i along b."]}, "run_times": {"this_property": ["r²SCAN single point with independent-particle optics (10 atoms, 360 k-points, 172 bands, k·p interpolation between the k-points): 4.8 min on 4 vCPUs (Intel Xeon)."]}}